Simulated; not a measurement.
{"material": "amorphous SiO₂/largely crystalline HfO₂ with an oxide layer of 75% W and 25% Pb", "family": "dipole layers between amorphous silica and largely crystalline hafnia", "design": {"dopant": "Pb", "codopant": "W", "share": 75}, "added_cations_1e14_per_cm2": {"Pb": 1.81, "W": 5.44}, "method": "Learned potentials made this structure. NEP89 quenched the two films, and PET-MAD relaxed them, and then, with every mass set to 25 u, melted the middle of the stack at 5000 K, held it at 3200 K for 4.5 ps, cooled it to 1400 K in 9 ps and then to 100 K, and relaxed it. r²SCAN at 500 eV (PAW, Γ point, dipole correction) then relaxed it for up to 12 steps, towards 0.12 eV/Å. Atoms tagged 0 stayed where the potentials put them, and those tagged 2 moved as one body. The undoped stacks' and crystalline oxides' values were calculated beforehand in the DFT code, with the same PAW files. A threshold shift is the vacuum step of a blank, which is the same stack with a layer of HfO₂, less this stack's.", "check_against_measurements": "This method missed its check: for six elements, differences between mean shifts were 0.32 V off, where 0.25 was allowed and predicting no change gives 0.44. That supports a large change's direction, and not its size. The other quantities are unchecked. No measured shift was compared for Pb. No measured shift was compared for W.", "limits": "There is no silicon channel, gate metal or fixed charge, and the layer was put at the interface by hand. The potentials have no explicit long-range electrostatics. PET-MAD's energies favour large dipoles more than r²SCAN's do, so it probably exaggerates differences between layers. The slab's free faces can set its gap. The melt's height is fixed by an assumed volume for each oxide, which the added thickness mostly repeats.", "note": "This is one small glass. Its step scatters from glass to glass by 0.6 to 1.2 V, depending on the layer, so only the mean of many is a prediction. A state's shares are as the DFT code divides it among the atoms, and another division would give other shares.", "zero_of_the_shifts": "The blank only adds HfO₂ to HfO₂, which should shift nothing, yet its vacuum step lies 0.26 ± 0.05 V from that of the stack with no layer, for an unknown cause. So the zero of these shifts is unsure by about that much, and those from the blank were mostly more negative than the measured ones.", "threshold_shift_of_all_cells_V": {"mean": -0.523, "standard_error": 0.065, "cells": 128, "mean_from_the_stack_with_no_layer": -0.258}, "r2SCAN": {"vacuum_step_hafnia_less_silica_eV": -0.909, "slab_gap_eV": 2.541, "highest_filled_state_shares": {"O": 0.95, "Si": 0.0, "Hf": 0.04, "Pb": 0.0, "W": 0.0}, "lowest_empty_state_shares": {"O": 0.38, "Si": 0.0, "Hf": 0.05, "Pb": 0.0, "W": 0.57}, "threshold_shift_V": -0.358, "largest_force_left_eV_per_angstrom": 0.117, "dopants": {"Pb": {"effective_coordination_number": 3.85, "oxygen_bond_angstrom": 2.397, "share_of_its_oxygens_on_Si": 0.11, "share_of_its_oxygens_on_Hf": 0.56}, "W": {"effective_coordination_number": 4.82, "oxygen_bond_angstrom": 1.859, "share_of_its_oxygens_on_Si": 0.16, "share_of_its_oxygens_on_Hf": 0.66}}, "Si_O_Si_bridges": 45, "oxygens_on_one_Si": 6, "O_O_bonds": 0}, "structure_from_the_learned_potentials": {"cell_angstrom": [10.5, 10.5, 31.0], "elements": "O O Si O O O O O O Si Si O Si Si Si O O O Si O O O Si O O O Si Si O O Si O O O Si O Si O O Si O O O O O Si O Si O Si Si O O Si Si Si O O O O O Si O O O O Si Si O O O O Hf O O Hf Hf O O Hf O O O Hf O O O O O O O O O Hf O O O Hf Hf O O Hf O Hf O O Hf O Hf O Hf O O O Hf O Hf Hf O O O O O Hf Hf O Hf Hf Hf Hf O O O O O O Hf O O O O Hf O O O O O O Pb O O W O O W O O O O W O Pb O O W W O O O W O O", "tags": "0111101110000010111110111110000101101110001000100110001101101110110101012112212111112221121122221122211112222121211112222211211211111122112222221111111111111111111111111111", "positions_angstrom": [[4.499, 5.243, 8.313], [1.819, 2.436, 10.042], [5.503, 2.292, 13.864], [8.938, 4.797, 11.317], [3.628, 8.559, 12.242], [5.368, 9.921, 8.143], [5.836, 3.898, 13.566], [8.015, 10.277, 11.612], [2.481, 6.43, 9.604], [0.792, 3.009, 8.963], [7.914, 2.068, 6.689], [8.447, 5.785, 8.822], [2.76, 0.124, 5.949], [0.438, 2.083, 6.178], [8.936, 6.135, 10.34], [2.792, 8.955, 5.535], [1.559, 5.65, 11.882], [8.263, 7.442, 11.092], [1.358, 6.775, 10.699], [10.442, 6.566, 10.029], [1.995, 0.399, 11.76], [0.823, 3.657, 5.794], [4.954, 7.678, 11.826], [6.119, 0.995, 10.129], [8.077, 8.483, 13.557], [6.519, 1.711, 14.977], [1.521, 1.956, 11.58], [3.788, 9.513, 8.336], [1.086, 4.467, 8.245], [6.609, 2.054, 5.684], [2.963, 7.455, 6.366], [4.889, 6.955, 10.371], [4.731, 3.863, 6.059], [5.855, 1.375, 12.57], [3.952, 5.788, 9.731], [4.02, 1.155, 5.53], [2.75, 4.56, 12.149], [1.387, 8.35, 11.103], [6.116, 8.758, 11.787], [8.201, 5.135, 7.365], [9.337, 1.757, 5.936], [6.716, 5.608, 6.796], [10.466, 2.37, 11.937], [8.079, 3.522, 7.393], [2.84, 0.066, 7.568], [6.01, 0.874, 8.558], [7.935, 2.403, 11.427], [5.057, 2.26, 6.216], [9.622, 5.495, 6.595], [9.293, 3.194, 11.114], [7.009, 1.077, 11.469], [3.342, 8.028, 7.843], [1.396, 0.926, 5.488], [5.08, 5.308, 6.784], [2.585, 9.431, 11.283], [4.997, 5.266, 13.829], [7.493, 1.018, 7.88], [0.134, 7.508, 21.002], [3.418, 5.048, 13.536], [1.676, 6.366, 6.383], [3.806, 4.636, 10.892], [8.02, 8.499, 15.185], [9.806, 3.106, 9.591], [4.261, 6.503, 5.985], [3.406, 9.66, 9.908], [2.889, 6.91, 21.083], [0.707, 5.04, 6.732], [7.71, 8.704, 12.001], [0.707, 1.94, 7.761], [2.386, 3.018, 12.423], [5.08, 1.998, 7.829], [5.396, 6.544, 12.909], [9.115, 4.702, 23.972], [5.565, 9.36, 21.649], [3.873, 8.904, 19.493], [3.863, 2.115, 25.078], [7.363, 2.116, 25.08], [1.48, 9.159, 16.722], [5.612, 6.064, 25.453], [6.251, 3.36, 18.443], [1.577, 4.856, 21.713], [2.488, 4.942, 19.278], [8.795, 4.793, 21.78], [9.179, 3.655, 20.176], [0.359, 8.838, 23.696], [9.116, 3.26, 25.502], [3.863, 8.838, 23.694], [9.528, 8.62, 15.744], [0.491, 10.117, 19.837], [3.867, 6.116, 23.494], [2.615, 0.901, 18.279], [7.568, 2.376, 19.794], [7.357, 8.837, 23.695], [9.108, 9.95, 23.98], [7.361, 6.118, 23.494], [9.109, 0.816, 25.452], [9.987, 3.924, 17.204], [1.973, 9.424, 18.612], [5.611, 9.954, 23.983], [7.368, 3.588, 23.686], [2.112, 3.257, 25.496], [0.631, 1.05, 21.326], [5.563, 4.474, 21.869], [3.28, 1.532, 16.157], [9.37, 2.13, 21.584], [0.364, 6.118, 23.493], [5.616, 4.704, 23.971], [5.612, 0.819, 25.459], [0.36, 7.361, 25.083], [9.368, 10.093, 21.824], [3.862, 7.362, 25.082], [5.789, 1.47, 21.594], [9.107, 8.506, 25.507], [4.476, 3.014, 19.68], [7.034, 5.781, 21.236], [7.184, 9.759, 15.838], [3.822, 6.557, 19.087], [0.362, 2.115, 25.076], [2.111, 6.062, 25.449], [3.866, 3.586, 23.684], [2.111, 0.815, 25.45], [0.359, 0.867, 23.493], [0.626, 3.808, 14.72], [7.689, 1.009, 21.305], [7.358, 7.362, 25.084], [5.081, 5.15, 18.253], [3.685, 8.635, 21.536], [2.111, 9.949, 23.978], [6.22, 8.771, 19.723], [2.447, 2.737, 19.164], [2.189, 9.904, 21.857], [7.901, 7.65, 20.734], [10.332, 5.274, 19.564], [9.566, 8.402, 18.629], [3.869, 0.867, 23.495], [2.111, 8.505, 25.505], [4.407, 2.715, 21.662], [2.504, 2.063, 21.169], [7.359, 0.868, 23.496], [0.364, 3.587, 23.682], [5.608, 8.509, 25.512], [2.115, 4.701, 23.971], [9.112, 6.064, 25.451], [5.614, 3.262, 25.497], [5.958, 10.211, 18.251], [4.54, 10.486, 16.002], [1.83, 7.366, 18.918], [4.302, 7.267, 17.226], [8.594, 2.749, 15.341], [7.447, 4.791, 19.586], [1.411, 6.037, 16.295], [6.192, 0.581, 16.702], [0.988, 9.29, 13.875], [5.01, 2.166, 17.222], [0.32, 10.005, 15.287], [6.692, 7.419, 18.168], [9.493, 0.632, 14.858], [0.494, 2.534, 19.728], [5.396, 6.946, 20.417], [9.411, 8.707, 20.298], [5.01, 5.749, 15.36], [2.862, 7.558, 15.412], [7.834, 10.012, 19.938], [2.361, 3.286, 17.056], [0.972, 4.316, 16.332], [1.238, 6.002, 20.407], [7.005, 4.695, 16.915], [4.01, 2.212, 14.445], [7.212, 7.159, 15.643], [6.073, 6.266, 16.904], [1.48, 0.949, 15.582], [7.452, 1.862, 17.293]]}, "structure_after_r2SCAN": {"cell_angstrom": [10.5, 10.5, 31.0], "elements": "O O Si O O O O O O Si Si O Si Si Si O O O Si O O O Si O O O Si Si O O Si O O O Si O Si O O Si O O O O O Si O Si O Si Si O O Si Si Si O O O O O Si O O O O Si Si O O O O Hf O O Hf Hf O O Hf O O O Hf O O O O O O O O O Hf O O O Hf Hf O O Hf O Hf O O Hf O Hf O Hf O O O Hf O Hf Hf O O O O O Hf Hf O Hf Hf Hf Hf O O O O O O Hf O O O O Hf O O O O O O Pb O O W O O W O O O O W O Pb O O W W O O O W O O", "tags": "0111101110000010111110111110000101101110001000100110001101101110110101012112212111112221121122221122211112222121211112222211211211111122112222221111111111111111111111111111", "positions_angstrom": [[4.499, 5.243, 8.313], [1.849, 2.476, 10.038], [5.88, 2.251, 13.846], [8.977, 4.786, 11.32], [3.787, 8.563, 12.201], [5.368, 9.921, 8.143], [6.119, 3.826, 13.377], [8.164, 10.248, 11.45], [2.583, 6.447, 9.688], [0.792, 3.009, 8.963], [7.914, 2.068, 6.689], [8.447, 5.785, 8.822], [2.76, 0.124, 5.949], [0.438, 2.083, 6.178], [9.015, 6.106, 10.321], [2.792, 8.955, 5.535], [1.746, 5.641, 11.994], [8.363, 7.434, 11.025], [1.461, 6.742, 10.797], [10.558, 6.464, 10.104], [2.061, 0.413, 11.739], [0.823, 3.657, 5.794], [5.117, 7.679, 11.823], [6.158, 0.998, 10.129], [8.532, 8.555, 13.443], [6.999, 1.767, 14.912], [1.616, 1.984, 11.581], [3.788, 9.513, 8.336], [1.086, 4.467, 8.245], [6.609, 2.054, 5.684], [2.963, 7.455, 6.366], [5.036, 6.988, 10.344], [4.731, 3.863, 6.059], [6.061, 1.215, 12.612], [4.06, 5.812, 9.764], [4.02, 1.155, 5.53], [2.947, 4.544, 12.222], [1.46, 8.316, 11.218], [6.306, 8.732, 11.925], [8.201, 5.135, 7.365], [9.337, 1.757, 5.936], [6.716, 5.608, 6.796], [10.569, 2.445, 11.968], [8.079, 3.522, 7.393], [2.84, 0.066, 7.568], [6.01, 0.874, 8.558], [8.023, 2.366, 11.427], [5.057, 2.26, 6.216], [9.622, 5.495, 6.595], [9.354, 3.194, 11.132], [7.127, 1.022, 11.418], [3.342, 8.028, 7.843], [1.396, 0.926, 5.488], [5.08, 5.308, 6.784], [2.661, 9.418, 11.322], [5.3, 5.176, 13.768], [7.493, 1.018, 7.88], [0.99, 7.42, 21.032], [3.691, 4.949, 13.609], [1.676, 6.366, 6.383], [3.963, 4.664, 10.935], [8.562, 8.525, 15.071], [9.817, 3.083, 9.598], [4.261, 6.503, 5.985], [3.405, 9.647, 9.902], [3.757, 6.866, 21.137], [0.707, 5.04, 6.732], [7.915, 8.705, 11.955], [0.707, 1.94, 7.761], [2.537, 3.0, 12.429], [5.08, 1.998, 7.829], [5.546, 6.495, 12.855], [10.08, 4.629, 23.983], [6.522, 9.301, 21.62], [4.771, 8.801, 19.492], [4.829, 2.042, 25.088], [8.329, 2.043, 25.09], [2.117, 9.054, 16.794], [6.578, 5.991, 25.463], [7.085, 3.323, 18.435], [2.515, 4.744, 21.759], [3.42, 4.873, 19.37], [9.7, 4.676, 21.713], [10.078, 3.53, 20.072], [1.325, 8.765, 23.707], [10.082, 3.186, 25.512], [4.828, 8.764, 23.704], [10.078, 8.578, 15.637], [1.375, 10.019, 19.875], [4.833, 6.043, 23.504], [3.46, 0.803, 18.37], [8.446, 2.264, 19.741], [8.323, 8.763, 23.705], [10.073, 9.877, 23.99], [8.327, 6.044, 23.504], [10.074, 0.743, 25.462], [10.475, 3.661, 17.575], [2.812, 9.327, 18.641], [6.576, 9.881, 23.993], [8.333, 3.514, 23.696], [3.078, 3.184, 25.506], [1.549, 0.974, 21.348], [6.516, 4.388, 21.891], [3.86, 1.496, 16.266], [10.269, 2.031, 21.534], [1.329, 6.045, 23.503], [6.581, 4.631, 23.981], [6.578, 0.746, 25.469], [1.326, 7.288, 25.093], [10.268, 9.996, 21.828], [4.827, 7.289, 25.093], [6.735, 1.407, 21.653], [10.073, 8.432, 25.517], [5.424, 2.934, 19.741], [7.971, 5.674, 21.212], [7.772, 9.804, 15.727], [4.701, 6.503, 19.122], [1.327, 2.041, 25.087], [3.077, 5.989, 25.459], [4.831, 3.513, 23.694], [3.077, 0.742, 25.46], [1.325, 0.794, 23.503], [1.1, 3.728, 15.029], [8.6, 0.914, 21.273], [8.324, 7.288, 25.094], [5.864, 5.074, 18.215], [4.642, 8.558, 21.552], [3.077, 9.876, 23.988], [7.103, 8.688, 19.684], [3.395, 2.662, 19.257], [3.149, 9.83, 21.862], [8.785, 7.554, 20.674], [11.268, 5.191, 19.597], [10.49, 8.315, 18.623], [4.835, 0.794, 23.506], [3.077, 8.432, 25.516], [5.344, 2.632, 21.721], [3.432, 1.994, 21.234], [8.324, 0.794, 23.506], [1.329, 3.514, 23.692], [6.574, 8.435, 25.522], [3.081, 4.628, 23.981], [10.077, 5.991, 25.461], [6.58, 3.188, 25.508], [6.749, 10.194, 18.241], [5.127, 10.454, 16.073], [2.704, 7.287, 18.97], [4.926, 7.127, 17.169], [9.106, 2.734, 15.26], [8.294, 4.703, 19.528], [1.79, 5.884, 16.661], [6.788, 0.57, 16.689], [1.673, 9.379, 13.978], [5.652, 2.151, 17.248], [0.914, 9.99, 15.387], [7.326, 7.355, 18.07], [10.128, 0.636, 14.914], [1.442, 2.445, 19.773], [6.276, 6.882, 20.458], [10.303, 8.621, 20.292], [5.593, 5.585, 15.295], [3.233, 7.325, 15.582], [8.739, 9.914, 19.891], [2.951, 3.219, 17.226], [1.431, 4.153, 16.669], [2.149, 5.91, 20.481], [7.723, 4.683, 16.79], [4.422, 2.19, 14.516], [7.742, 7.182, 15.513], [6.708, 6.196, 16.779], [2.005, 0.923, 15.882], [8.097, 1.856, 17.201]]}, "run_times": ["melt and quench of 2 cells with the learned potential PET-MAD, 64 runs (172 atoms): 2,232 to 5,396 s each on 4 vCPUs (AMD EPYC, Intel Xeon).", "r²SCAN relaxation, 128 runs (172 atoms): 120 to 1,000 s each on 16 vCPUs (AMD EPYC, Intel Xeon).", "HSE06 single point, 4 runs (172 atoms): 479 to 562 s each on 16 vCPUs (AMD EPYC)."]}